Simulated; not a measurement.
{"formula": "C14H32MgN10O16", "space_group": "P-1", "property": "refractive index and optical absorption", "method": {"name": "r²SCAN+rVV10 by independent particles, moved to HSE06's gap, without excitons, local fields, phonons or spin–orbit coupling", "program": "dft", "known_error": "In our tests on three crystals of molecules or rare-gas atoms the refractive index was 6 to 9% too high, partly because their relaxed cells are denser than the measured ones."}, "notes": ["Local fields, which are strong in a molecule or a molecular ion, would lower the index most along its bonds, and can halve the birefringence, though they hardly changed a carbonate's.", "The onsets rest on HSE06's gap, which is too narrow in such crystals, and leave out excitons, which lower a real edge and so take back much of that error, or reverse it. In our two tests, that gap lay 0.3 and 0.4 eV above the measured edge of absorption.", "Coordinates of k are in the reciprocal axes of the conventional cell."], "caution": "The crystal's structure or ground state is in some doubt; see the notes after the results.", "structure": {"cell": {"a": 7.217, "b": 7.403, "c": 12.155, "alpha": 86.64, "beta": 73.81, "gamma": 82.58}, "sites": [["Mg", "1a", 0, 0, 0], ["C", "2i", 0.0135, 0.239, 0.491], ["C", "2i", 0.1298, 0.2692, 0.5665], ["C", "2i", 0.1451, 0.4085, 0.7417], ["C", "2i", 0.1632, 0.5802, 0.3099], ["C", "2i", 0.1919, 0.6988, 0.4734], ["C", "2i", 0.4421, 0.4158, 0.9054], ["C", "2i", 0.4499, 0.4372, 0.1702], ["O", "2i", 0.0172, 0.1166, 0.3261], ["O", "2i", 0.0089, 0.7419, 0.9454], ["O", "2i", 0.113, 0.908, 0.1365], ["O", "2i", 0.2715, 0.4695, 0.9645], ["O", "2i", 0.2839, 0.0027, 0.9024], ["O", "2i", 0.3037, 0.213, 0.5482], ["O", "2i", 0.4609, 0.9451, 0.681], ["O", "2i", 0.4787, 0.7441, 0.0942], ["N", "2i", 0.0348, 0.3694, 0.6634], ["N", "2i", 0.1115, 0.1497, 0.3952], ["N", "2i", 0.244, 0.49, 0.2135], ["N", "2i", 0.2742, 0.6126, 0.375], ["N", "2i", 0.3049, 0.7261, 0.5382], ["H", "2i", 0.1052, 0.3231, 0.0194], ["H", "2i", 0.1021, 0.3272, 0.8204], ["H", "2i", 0.0972, 0.9886, 0.2004], ["H", "2i", 0.1198, 0.5536, 0.7595], ["H", "2i", 0.1221, 0.6535, 0.9484], ["H", "2i", 0.165, 0.4786, 0.1581], ["H", "2i", 0.2458, 0.8448, 0.1208], ["H", "2i", 0.2465, 0.8005, 0.6096], ["H", "2i", 0.2982, 0.3707, 0.7002], ["H", "2i", 0.3424, 0.9782, 0.8203], ["H", "2i", 0.366, 0.0874, 0.919], ["H", "2i", 0.4225, 0.0417, 0.6313], ["H", "2i", 0.4515, 0.7003, 0.507], ["H", "2i", 0.3987, 0.0861, 0.3508], ["H", "2i", 0.4872, 0.5951, 0.7581], ["H", "2i", 0.4735, 0.3141, 0.1207]], "relaxed_in": "r²SCAN+rVV10", "starting_structure": "a measured one from the Crystallography Open Database"}, "values": {"refractive_index_at_long_wavelengths": 1.68, "electronic_permittivity": 2.84, "refractive_index_at_589_nm": 1.73, "refractive_index_at_589_nm_by_polarisation": {"at 30° from b": 1.49, "at 11° from a": 1.72, "at 33° from c": 1.94}, "birefringence_at_long_wavelengths": 0.376, "birefringence_at_589_nm": 0.45, "abbe_number": 19, "onset_of_direct_absorption_at_1_per_μm_eV": 3.34, "onset_above_band_gap_eV": 0.02, "onset_of_direct_absorption_at_10_per_μm_eV": 4.22, "direct_absorption_at_589_nm_per_μm": 0, "efficiency_of_an_ideal_solar_cell_0.5_μm_thick_by_direct_absorption_percent": 0.6}, "ground_state": {"method": "r²SCAN+rVV10", "program": "dft", "energy_above_hull_meV_per_atom": 167, "magnetic_order": "none"}, "notes_on_the_results": {"notes": ["Every transition is moved up by 1.33 eV, which makes the least direct gap 3.32 eV, as in HSE06. That is also its band gap.", "The transition across r²SCAN+rVV10's least direct gap, at the zone-boundary point k = (0.5, 0, 0), is forbidden or nearly so: its Kane energy 2|p|²/m is under 0.01 eV. The first transition at that point whose mean Kane energy is 1 eV or more lies 1.03 eV higher.", "Some polarisation reaches 1 per μm at 3.32 eV, and each has done so by 4.07 eV. But they don't all reach it at once until 5.42 eV.", "Up to 10 eV, the mean ε₂, smoothed by 0.1 eV, has 6 peaks, of which the lowest in energy and the most prominent are 6.1 at 4.3 eV, 3.2 at 6.7 eV, 1.4 at 7.7 eV and 1.6 at 8.3 eV.", "The remaining notes are on the crystal's structure and ground state.", "In our tests on crystals of molecules, so narrow a gap in r²SCAN+rVV10 was typically 25 to 40% narrower than HSE06's, which may itself be too narrow."]}, "run_times": {"this_property": ["HSE06 single point with band energies (73 atoms, 18 k-points, bands at 6 k-points): 32 s on 32 vCPUs (AMD EPYC).", "r²SCAN+rVV10 single point with independent-particle optics (73 atoms, 32 k-points, 283 bands, k·p interpolation between the k-points): 50 s on 16 vCPUs (AMD EPYC).", "r²SCAN+rVV10 single point with independent-particle optics (73 atoms, 32 k-points, 1 k-point for the optics, 92 empty bands): 49 s on 16 vCPUs (AMD EPYC).", "Together these used 43 vCPU-minutes."]}}